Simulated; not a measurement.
{"formula": "Ac2Pa2O7", "space_group": "Fd-3m", "property": "spin–orbit splittings at the band edges", "method": {"name": "r²SCAN with spin–orbit coupling", "program": "dft", "known_error": "In our tests on 11 semiconductors with no atom heavier than tellurium, r²SCAN's split-off energies were typically 5% under the measured ones (in Carrier and Wei, arXiv:cond-mat/0403409), while its gaps are usually too narrow, and its spin splittings have had only one test against measurement (Sakano et al., arXiv:1205.3005)."}, "notes": ["The bands, and so the gap, were made self-consistent with spin–orbit coupling, with no atom moved.", "The crystal has an inversion, which with time reversal keeps every level twofold, so no band's spins are split.", "The remaining notes are on the crystal's structure and ground state.", "Few compounds of Pa have been made, so a missing competing phase is likelier than usual.", "The ground state's two gaps alone don't show whether spin–orbit coupling has inverted the bands.", "Where empty 5f levels set the gap, that in r²SCAN can be far narrower than a hybrid functional's, and we haven't tested it against measurement.", "With spin–orbit coupling a gap in r²SCAN is usually too narrow, unless the bands are inverted, so it needn't be nearer the real one than the gap without."], "caution": "Some of these results are doubtful; see the notes after them.", "structure": {"origin_choice": 2, "cell": {"a": 11.33}, "sites": [["Ac", "16c", 0, 0, 0], ["Pa", "16d", 0.5, 0.5, 0.5], ["O", "8a", 0.125, 0.125, 0.125], ["O", "48f", 0.4054, 0.125, 0.125]], "relaxed_in": "r²SCAN", "starting_structure": "a calculated one from the Alexandria database"}, "values": {"r²SCAN_gap_without_the_coupling_eV": 0.42, "r²SCAN_gap_with_the_coupling_eV": 0.24, "valence_top_at": "Γ", "conduction_bottom_at": "Γ", "valence_spin_splitting_meV": 0, "valence_spin_splitting_coefficient_α_eV_Å": 0, "conduction_spin_splitting_meV": 0, "conduction_spin_splitting_coefficient_α_eV_Å": 0}, "ground_state": {"method": "r²SCAN", "program": "dft", "energy_above_hull_meV_per_atom": 0, "magnetic_order": "none"}, "notes_on_the_results": {"notes": ["In so narrow a gap the coupling may have inverted the bands, which this calculation doesn't check.", "Without the coupling, neither edge is a threefold level that lies clear of the other bands, so no split-off energy is given."]}, "run_times": {"this_property": ["r²SCAN+SOC single point with band energies (22 atoms, 4×4×4 k-mesh, with a search for the band edges over many further k-points): 4.3 min on 16 vCPUs (Intel Xeon)."]}}